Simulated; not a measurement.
{"formula": "Mg2PdBi", "space_group": "P4/mmm", "property": "optical response and colour of a metal", "method": {"name": "r²SCAN", "program": "dft", "known_error": "In our tests on 21 metals, its reflectance near 633 nm missed the measured one by 4 percentage points in the median, but by 19 to 28 in copper, TiN and AuAl₂, and in an earlier test by 38 in VN."}, "notes": ["The spectrum is that of independent particles, without local fields or spin–orbit coupling. The free electrons' damping isn't calculated, but taken as 0.1 eV. The transitions between bands are smeared by 0.1 eV, and their lifetimes, which would smooth peaks and dips, are left out.", "A reflectance is a flat surface's at normal incidence, and the colour is that of its mirror reflection in daylight. They and ε are means over polarisations. The film is free-standing and has that mean ε, and the sunlight is AM1.5G. The sphere is far smaller than the wavelength, and a value for a range is a mean over photon energy. The dip is the lowest clear local minimum from 390 to 750 nm, and its place is only rough.", "The lowest plasmon is taken as the first energy at which ε₁ rises through zero with an ε₂ under 2, or under 5 if that zero is sharp. The strongest peak of energy loss can lie far higher. Over 8 eV ε₁ often grazes zero, so the plasmon can be many eV wide, and another zero could have counted. Its energy hasn't been tested against measurement."], "structure": {"cell": {"a": 3.295, "c": 7.767}, "sites": [["Mg", "2g", 0, 0, 0.1905], ["Pd", "1c", 0.5, 0.5, 0], ["Bi", "1d", 0.5, 0.5, 0.5]], "relaxed_in": "r²SCAN", "starting_structure": "a calculated one from the Alexandria database"}, "values": {"unscreened_plasma_energy_of_free_electrons_eV": 7.29, "least_unscreened_plasma_energy_over_polarisations_eV": 6.6, "polarisation_of_plasmon_and_onset": "across c", "lowest_plasmon_eV": 12.04, "interband_onset_eV": null, "reflectance_percent": {"450 nm": 67, "550 nm": 82, "633 nm": 85, "650 nm": 85}, "permittivity_at_633_nm": {"ε1": -22, "ε2": 10}, "dip_in_reflectance": {"wavelength_nm": 400, "reflectance_percent": 50}, "interband_ε2": {"0.5 eV": 92, "0.75 eV": 66, "1 eV": 36, "1.25 eV": 33, "1.5 eV": 24, "2 eV": 9.1, "3 eV": 5.6, "5 eV": 5.2}, "plasmonic_quality_−ε1/ε2_at_633_nm": 2.1, "colour_CIELAB": {"L*": 93, "a*": -3, "b*": 11, "C*": 11}, "sunlight_absorbed_by_an_opaque_piece_percent": 20, "daylight_through_a_10_nm_film_percent": 34, "width_of_hyperbolic_range_eV": 0.0, "absorption_of_a_small_sphere_in_water_um2_per_um3": {"400 to 700 nm": 22, "700 to 1350 nm": 2.0}, "mean_interband_ε2_from_800_to_2500_nm": 50}, "ground_state": {"method": "r²SCAN", "program": "dft", "energy_above_hull_meV_per_atom": 112, "magnetic_order": "none"}, "notes_on_the_results": {"notes": ["The free electrons' plasma energy is 7.29 eV (7.6 across c and 6.6 along c). The plasmon is given for light polarised across c, where the crystal conducts best. With the transitions between bands, the lowest plasmon lies at 12.04 eV, where that polarisation's ε₁ rises through zero and ε₂, with the free electrons' part, is 0.75.", "Up to 8 eV, the mean ε₂ of the transitions between bands has local peaks of 112 at 0.6 eV, 7.9 at 3.2 eV and 7.7 at 4.4 eV. For light polarised across c, the ε₂ of the transitions between bands is already over 1 at 0.3 eV, the lowest energy that is looked at, so no onset is given. A clear window, in which it stays under 1 just above the plasmon, is looked for only where the plasmon lies under 5 eV.", "At 633 nm, depending on the polarisation, it reflects 87% across c and 80% along c, a contrast of 7 points.", "Between 0.5 and 5 eV, a small sphere of it in water absorbs with its most prominent peak at 3.00 eV, where its cross-section for each volume is 54 μm² per μm³ and ε is −3.8 + 5.5i for the polarisation that absorbs most. By 5 eV that cross-section has risen further, to 101. The sphere's plasmon needs ε₁ near −3.5 and a small ε₂."]}, "run_times": {"this_property": ["r²SCAN single point with independent-particle optics (4 atoms, 726 k-points, 363-point k-mesh for the optics, 58 bands, k·p interpolation between the k-points): 30 s on 4 vCPUs (AMD EPYC)."]}}